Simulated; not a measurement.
{"formula": "CsTaVS5", "space_group": "P-1", "property": "electric field gradients and quadrupole couplings", "method": {"name": "r²SCAN+rVV10", "program": "dft", "known_error": "In our tests on 74 crystals, none a known magnet or with a U, 83 quadrupole couplings lay typically 10% from the measured ones, but small ones can be far off, and in four salts with nearly degenerate d orbitals Fe's Mössbauer splittings were mostly 1.6 to 3 times too large."}, "notes": ["The gradients are for atoms at rest. Vzz is the tensor's principal value of largest size. A coupling is the size of eQVzz/h, for the isotope's tabulated quadrupole moment Q (Stone, IAEA, INDC(NDS)-0833, 2021). A site's number counts its element's sites in the structure's order.", "Spin–orbit coupling is left out, which can move the gradients at and beside Ta. In our tests it moved some heavy elements' by next to nothing, and Bi's in Bi₂Se₃ by over half.", "The gradients are those of the magnetic state, whose order, uneven filling of the orbitals or slight distortion can give a site a gradient or an asymmetry that the structure's symmetry forbids. Where it makes a site's atoms differ, the largest is given. An NQR line leaves out the hyperfine field of that order, which would split it.", "The remaining notes are on the crystal's structure and ground state.", "Without a U, the gap in r²SCAN+rVV10 of a compound with moments on an open d shell can be several times too narrow.", "r²SCAN+rVV10 can choose the wrong magnetic order, or give one to a crystal that really has none."], "caution": "Some of these results are doubtful; see the notes after them.", "values": {"sites": {"Cs": {"Vzz_1e21_V_per_m2": -3.53, "asymmetry": 0.89, "isotope": "133Cs", "quadrupole_coupling_size_MHz": 0.293, "highest_NQR_line_MHz": 0.057}, "Ta": {"Vzz_1e21_V_per_m2": -10.9, "asymmetry": 0.44, "isotope": "181Ta", "quadrupole_coupling_size_MHz": 833, "highest_NQR_line_MHz": 175}, "V": {"Vzz_1e21_V_per_m2": -4.12, "asymmetry": 0.24, "Vzz_axis": "at 34° to its shortest bond (to S)", "isotope": "51V", "quadrupole_coupling_size_MHz": 5.18, "highest_NQR_line_MHz": 1.1}, "S1": {"Vzz_1e21_V_per_m2": 4.31, "asymmetry": 0.55, "isotope": "33S", "quadrupole_coupling_size_MHz": 7.23, "highest_NQR_line_MHz": 3.8}, "S2": {"Vzz_1e21_V_per_m2": 3.46, "asymmetry": 0.8, "isotope": "33S", "quadrupole_coupling_size_MHz": 5.81, "highest_NQR_line_MHz": 3.2}, "S3": {"Vzz_1e21_V_per_m2": -2.34, "asymmetry": 0.74, "isotope": "33S", "quadrupole_coupling_size_MHz": 3.92, "highest_NQR_line_MHz": 2.13}, "S4": {"Vzz_1e21_V_per_m2": -4.18, "asymmetry": 0.22, "isotope": "33S", "quadrupole_coupling_size_MHz": 7.02, "highest_NQR_line_MHz": 3.54}, "S5": {"Vzz_1e21_V_per_m2": -2.67, "asymmetry": 0.15, "isotope": "33S", "quadrupole_coupling_size_MHz": 4.48, "highest_NQR_line_MHz": 2.25}}}, "structure": {"cell": {"a": 7.125, "b": 7.552, "c": 8.992, "alpha": 64.34, "beta": 88.41, "gamma": 71.71}, "sites": [["Cs", "2i", 0.0981, 0.1672, 0.1812], ["Ta", "2i", 0.2574, 0.4647, 0.499], ["V", "2i", 0.4904, 0.5304, 0.1496], ["S", "2i", 0.0815, 0.2474, 0.5275], ["S", "2i", 0.187, 0.6799, 0.2007], ["S", "2i", 0.2726, 0.3624, 0.7974], ["S", "2i", 0.4234, 0.7213, 0.5285], ["S", "2i", 0.4289, 0.7605, 0.877]], "relaxed_in": "r²SCAN+rVV10", "starting_structure": "a calculated one from the Open Quantum Materials Database"}, "ground_state": {"method": "r²SCAN+rVV10", "program": "dft", "energy_above_hull_meV_per_atom": 50, "magnetic_order": "antiferromagnetic", "kind_of_order_is_decided_in_this_method": false}, "notes_on_the_results": {"notes": ["By Löwdin's projections, V's d orbitals hold 3.71 electrons, and dxy + dx²−y² − (dxz + dyz)/2 − dz² is −0.20, with z along the axis of Vzz. These counts move charge from anions to cations, so they compare only between sites with like neighbours, and to about 0.03 electron. A positive imbalance makes Vzz more positive, but uneven p orbitals, which aren't counted, often outweigh it.", "Where the asymmetry is near 1, Vzz's sign and axis say little.", "The remaining notes are on the crystal's structure and ground state.", "The magnetic order is undecided, since the lowest states are too close to rank with confidence.", "The gap depends on the order: in r²SCAN+rVV10 and on the same k-points, another state, with a net moment of 1.0 μB per formula unit, has a gap that is 0.11 eV narrower."]}, "run_times": {"this_property": ["r²SCAN+rVV10 single point with electric field gradients (32 atoms, 60 k-points, spin-polarised): 2.4 min on 16 vCPUs (Intel Xeon).", "r²SCAN+rVV10 single point (32 atoms, 60 k-points, spin-polarised): 92 s on 16 vCPUs (AMD EPYC).", "Together these used 62 vCPU-minutes."]}}